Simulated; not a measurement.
{"formula": "VRuB2", "space_group": "Pmc2_1", "property": "orbital make-up of the electronic states", "method": {"name": "r²SCAN, with Löwdin's projections of the states", "program": "our DFT code", "known_error": "In our tests on 61 crystals, our DFT code and VASP agreed within 0.05 eV on a centre and 1 point on a share nine times in ten, but another choice of orbitals often changes a share by 10 to 60% of itself, and typically moves a centre by 0.1 eV, or by 0.3 for an early metal's d and 0.7 for a metal's p."}, "notes": ["Our DFT code projects the states on free atoms' orbitals, made orthogonal by Löwdin's method, and our own script averages over energy, so counts and shares are approximate.", "A shell's centre is the mean energy of the middle 80% of its filled states, over all its element's atoms, and its marks are the means around their 10% and 90% points. Its count includes its share of the bonds, so a formally empty shell has one too.", "Energies are from the Fermi level, and states are counted down to −12 eV, or −17 for V 3d and B 2p. A shell may have gaps between its marks, so its centre is a mean and needn't be a level. Weight in a distant band can pull a mark far out, and the centre too.", "Densities of states are of both spins, and are converged to about 5%, except beside narrow peaks and in dips. Those at the Fermi level are averaged over about 0.1 eV, so beside a steep edge they take in its tail.", "The rest of the states lies in shells that aren't named, such as most elements' outer s, or in no orbital, as between the atoms. Most metals' empty p shells aren't projected on, so their neighbours' counts and shares take in part of that weight."], "caution": "The crystal's structure or ground state is in some doubt; see the notes after the results.", "structure": {"cell": {"a": 2.912, "b": 4.325, "c": 5.932}, "sites": [["V", "2a", 0, 0.1299, 0], ["Ru", "2b", 0.5, 0.3601, 0.3598], ["B", "2a", 0, 0.3547, 0.6518], ["B", "2b", 0.5, 0.143, 0.7141]], "relaxed_in": "r²SCAN", "starting_structure": "a calculated one from the Materials Project"}, "values": {"filled_shells": {"V 3d": {"electrons_per_atom": 3.8, "centre_eV": -2.67, "lower_mark_eV": -6.4, "upper_mark_eV": -0.3}, "Ru 4d": {"electrons_per_atom": 7.1, "centre_eV": -3.75, "lower_mark_eV": -6.8, "upper_mark_eV": -0.8}, "B 2p": {"electrons_per_atom": 2.6, "centre_eV": -5.39, "lower_mark_eV": -9.7, "upper_mark_eV": -2.2}}, "states_at_the_fermi_level_per_eV_per_atom": 0.67, "mean_states_per_eV_per_atom_in_ranges_from_the_fermi_level": {"−1.5 to 0 eV": 0.48, "−0.3 to 0 eV": 0.74, "0 to 0.3 eV": 0.65, "0 to 1.5 eV": 0.72}, "shares_at_the_fermi_level_percent": {"V 3d": 54, "Ru 4d": 35, "B 2p": 9, "the rest": 3}, "states_at_the_fermi_level_per_eV_per_atom_of_its_element": {"V 3d": 1.43, "Ru 4d": 0.93, "B 2p": 0.12}}, "ground_state": {"method": "r²SCAN", "program": "our DFT code", "energy_above_hull_meV_per_atom": 112, "magnetic_order": "antiferromagnetic", "kind_of_order_is_decided_in_this_method": false}, "notes_on_the_results": {"notes": ["Within 1.5 eV of the Fermi level the density of states, per eV and atom and averaged over about 0.1 eV, is highest (0.90) at +1.20 eV. Within 1.5 eV of the Fermi level it is lowest (0.18) at −1.45 eV.", "The remaining notes are on the crystal's structure and ground state.", "The magnetic order is undecided, since the lowest states are too close to rank with confidence. DFT often gives a metal weak moments that the real one lacks, so this one's may not be real."]}, "run_times": {"this_property": ["Our DFT code, r²SCAN single point with density of states (16 atoms, 288 k-points, 1,815-point k-mesh for the density of states, spin-polarised): 2.6 min on 16 vCPUs (Intel Xeon)."]}}